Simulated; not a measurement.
{"formula": "AuSO4", "space_group": "C2/c", "property": "a calculation that gave no result", "of": {"calculation": "magnetocrystalline anisotropy", "settings": {"functional": "r2SCAN", "self-consistent": false}}, "method": {"name": "magnetocrystalline anisotropy, for the crystal as relaxed in r²SCAN", "program": "dft"}, "notes": ["The remaining notes are on the crystal's structure and ground state.", "r²SCAN can choose the wrong magnetic order, or give one to a crystal that really has none."], "caution": "The crystal's structure or ground state is in some doubt; see the notes after the results.", "structure": {"cell": {"a": 8.063, "b": 5.197, "c": 8.284, "beta": 96.78}, "sites": [["Au", "4c", 0.25, 0.25, 0], ["S", "4e", 0, 0.0833, 0.25], ["O", "8f", 0.013, 0.2443, 0.104], ["O", "8f", 0.1534, 0.0779, 0.7755]], "relaxed_in": "r²SCAN", "starting_structure": "a calculated one from the Alexandria database"}, "ground_state": {"method": "r²SCAN", "program": "dft", "energy_above_hull_meV_per_atom": 68, "magnetic_order": "antiferromagnetic"}, "notes_on_the_results": {"notes": ["The anisotropy is not settled, since second variation couldn't be solved, and self-consistent runs alone aren't made for an order of so low a symmetry. The finest k-mesh has 64 points, with a smearing of 0.05 eV.", "The remaining notes are on the crystal's structure and ground state.", "The crystal lies 68 meV per atom above another structure of this formula, a measured one (COD 1510264) in space group Pbca.", "Without a U, the gap in r²SCAN of a compound with moments on an open d shell can be several times too narrow."]}, "run_times": {"this_calculation": ["r²SCAN single point with force-theorem magnetic anisotropy, stopped by an error (12 atoms, 64 k-points, spin-polarised): 31 s on 16 vCPUs (Intel Xeon).", "r²SCAN single point (12 atoms, 64 k-points, spin-polarised): 1.7 min on 4 vCPUs (Intel Xeon).", "pymatgen, Ewald sums of magnetic dipoles: 1 s on 4 vCPUs (AMD EPYC).", "Together these used 15 vCPU-minutes."]}}